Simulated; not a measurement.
{"formula": "MgCuP", "space_group": "Pnma", "property": "surface energy and band edges", "of": {"face": "(0 0 1)", "termination": "Mg, with P at 0.42 Å beneath it as cut"}, "method": {"name": "r²SCAN on a slab, with HSE06 for the band edges that are marked so", "program": "dft", "known_error": "In our tests on ten faces, ionisation energies were on average 0.4 eV off in HSE06 and 0.8 in r²SCAN, and up to 1.1 and 1.7 too low (MgO), and seven faces' affinities 0.3 and 0.4 eV off on average, and up to 0.9 and 1.2; the surface energy is untested."}, "notes": ["The band edges are the crystal's own, and leave out the face's states in the gap.", "The cut breaks 16.1 Mg–P (2.75 Å) and 8.1 Cu–P (2.40 Å) bonds per nm², besides 24.2 Mg–Cu (2.77 to 2.84 Å) contacts, for the two new faces together.", "The slab is bare and stoichiometric. A learned potential (PET-OMat) chose its cut and starting positions, from which r²SCAN relaxed it, with its middle held. A reconstruction may have been missed."], "caution": "The crystal's structure or ground state is in some doubt; see the notes after the results.", "values": {"surface_energy_J_per_m2": 1.09, "ionisation_energy_eV": 3.29, "electron_affinity_eV": 3.08, "ionisation_energy_hse06_eV": 3.51, "electron_affinity_hse06_eV": 3.02, "gap_at_face_eV": 0.05, "filled_surface_states_above_valence_top_eV": 0.16, "tensile_surface_stress_averaged_over_directions_N_per_m": -0.2, "outer_atoms_move_out_from_slab_middle_A": {"Mg": -0.15}}, "structure": {"cell": {"a": 6.494, "b": 3.824, "c": 7.089}, "sites": [["Mg", "4c", 0.0311, 0.25, 0.1802], ["Cu", "4c", 0.1253, 0.25, 0.5615], ["P", "4c", 0.2537, 0.25, 0.8785]], "relaxed_in": "r²SCAN", "starting_structure": "a calculated one from the Materials Project", "slab": {"atoms": 36, "thickness_A": 21.3, "surface_cell": {"a": 3.82, "b": 6.49, "gamma": 90.0}}}, "ground_state": {"method": "r²SCAN", "program": "dft", "energy_above_hull_meV_per_atom": 0, "magnetic_order": "none"}, "notes_on_the_results": {"notes": ["The remaining notes are on the crystal's structure and ground state.", "In r²SCAN, a gap as narrow as this crystal's is often half the real one, or less."]}, "run_times": {"this_property": ["The learned potential PET-OMat, first guess at the structure, which DFT may not use (12 atoms): 9 s on 4 vCPUs (Intel Xeon).", "The learned potential PET-OMat, screening and relaxations of candidate slabs, 3 runs (at most 128 atoms): from 40 s (1 face) to 4.7 min (13 faces) on 16 vCPUs, summing to 6.3 min.", "r²SCAN relaxation in a fixed cell, 7 runs (cell with vacuum): from 14 s (24 atoms, 24 k-points, 4 steps) to 73 s (96 atoms, 12 k-points, 3 steps) on 16 vCPUs (AMD EPYC), summing to 3.9 min.", "r²SCAN single point, 7 runs: from 15 s (12 atoms, 1,200 k-points) to 53 s (96 atoms, 12 k-points, cell with vacuum) on 16 vCPUs (AMD EPYC), summing to 3.4 min.", "r²SCAN single point, 5 runs: from 13 s (12 atoms, 200 k-points) to 37 s (24 atoms, 40 k-points, cell with vacuum) on 4 vCPUs (AMD EPYC), summing to 98 s.", "r²SCAN single point with band energies, 3 runs (cell with vacuum): from 52 s (36 atoms, 120 k-points, bands at 26 k-points) to 1.7 min (96 atoms, 12 k-points, bands at 14 k-points) on 16 vCPUs (AMD EPYC), summing to 3.5 min.", "r²SCAN single point with band energies (12 atoms, 108 k-points, bands at 1 k-point): 9 s on 4 vCPUs (AMD EPYC).", "HSE06 single point with band energies (12 atoms, 108 k-points, bands at 3 k-points): 29 s on 16 vCPUs (AMD EPYC).", "HSE06 single point, 3 runs (cell with vacuum): from 44 s (24 atoms, 15 k-points) to 2.9 min (60 atoms, 6 k-points) on 16 vCPUs (AMD EPYC), summing to 4.6 min.", "Together these used 6.0 vCPU-hours.", "These runs were for 3 cuts of its faces together."]}}